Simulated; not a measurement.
{"formula": "Ba2CrPuO6", "space_group": "Fm-3m", "property": "magnetic ground state among collinear orders", "method": {"name": "r²SCAN+U (U = 1 eV on Cr)", "program": "dft", "known_error": "On oxides and halides with a U in our tests, it told rightly whether a magnet has a net moment or is an antiferromagnet in 158 of 184, missed measured ordered moments by 0.3 μB on average, and gave an order to 10 of 11 that really have none."}, "notes": ["The moments are spins alone, and a site's is that within a sphere whose radius is about 0.4 of its atom's shortest bond.", "A partly filled 5f shell has several states in r²SCAN, and a calculation can end in one that is up to 0.1 eV per atom above the lowest, with another gap and another ranking of the magnetic orders.", "The moments on plutonium are the spins alone, without the orbital moment, which opposes the spin and is usually as large or larger. The real moments on plutonium, and their order, may be quite different, or they may vanish.", "The fillings of the 5f orbitals in these states weren't compared, so some of the difference between them may not be a coupling of the spins.", "r²SCAN puts the filled 5f levels of plutonium too high and the empty ones too low, so the real gap may be much wider than r²SCAN's, as it was by 1.5 to 2 eV in our tests of three dioxides."], "caution": "Some of these results are doubtful; see the notes after them.", "structure": {"cell": {"a": 8.288}, "sites": [["Ba", "8c", 0.25, 0.25, 0.25], ["Cr", "4a", 0, 0, 0], ["Pu", "4b", 0.5, 0.5, 0.5], ["O", "24e", 0.2429, 0, 0]], "relaxed_in": "r²SCAN+U (U = 1 eV on Cr)", "starting_structure": "a calculated one from the Open Quantum Materials Database"}, "values": {"magnetic_order": "ferrimagnetic", "kind_of_order_is_decided_in_this_method": true, "net_moment_μB_per_formula_unit": 0.0, "site_moments_μB": {"Cr": 2.44, "Pu": -2.64}, "list_of_orders": [{"order": "the ground state's order (spins opposed in all of the Cr–Pu pairs at 4.14 Å)", "energy_meV_per_magnetic_atom": -172}, {"order": "spins opposed in half of the Cr–Pu pairs at 4.14 Å", "energy_meV_per_magnetic_atom": -167}, {"order": "spins opposed in 1/3 of the Cr–Pu pairs at 4.14 Å", "energy_meV_per_magnetic_atom": -90}, {"order": "spins opposed in 2/3 of the Cr–Pu pairs at 4.14 Å", "energy_meV_per_magnetic_atom": -26}, {"order": "parallel spins", "energy_meV_per_magnetic_atom": 0}]}, "ground_state": {"method": "r²SCAN+U", "program": "dft", "energy_above_hull_meV_per_atom": 0}, "notes_on_the_results": {"notes": ["By their coarse meshes of k-points, the list's energies can be several meV off.", "Spins are opposed in all of the Cr–Pu pairs at 4.14 Å and in none of the Cr–Cr pairs at 5.86 Å. The pairs that O bridges at over 140° are Cr–O–Pu at 4.14 Å (180°), all opposed.", "This is the lowest state found from 13 collinear starts. The list's distances and energies, per Cr or Pu atom, are from rougher runs with fewer k-points, on the structure relaxed from parallel spins. With the two compared states relaxed and with the full k-points, this state lies 62 meV per Cr or Pu atom below parallel spins. In the list, the states at −26 and 0 are metals.", "The list's differences are far larger than the final runs', so its states probably have other fillings of the orbitals, and those differences aren't couplings of the spins.", "Its bands and formation energy have no values with spin–orbit coupling, since the further runs for that didn't find the crystal's gap again, even without the coupling.", "The sizes of their spin moments in μB with the coupling, and in brackets without it, are: Cr 2.45 (2.45), Pu 2.63 (2.89), net 0.14 (0.00) per formula unit."]}}